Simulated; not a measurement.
{"formula": "Sc5AgZn4", "space_group": "P4/mmm", "property": "Bader charges", "method": {"name": "r²SCAN, with Bader's analysis of the density", "program": "our DFT code", "known_error": "In our tests on over 100 crystals, our DFT code's and VASP's mean charges of an element differed by 0.01 e in the median, and by about 0.3 e at most, in perchlorates, where our DFT code's match a calculation with all the electrons."}, "notes": ["Sites are numbered by element in the order of the structure's list, and are given only where an element's atoms differ by 0.05 e or more.", "A Bader charge is not an oxidation state: in a salt it's usually smaller, and in an alloy it also counts how the atoms share the space.", "Our own script averages the atoms' charges, and gives any maximum of the density on a bond between two like atoms of a non-metal or metalloid to those atoms.", "Electrons between the atoms, as in an electride, count as an atom's unless the density has a maximum there."], "structure": {"cell": {"a": 3.346, "c": 16.751}, "sites": [["Sc", "1a", 0, 0, 0], ["Sc", "2g", 0, 0, 0.1977], ["Sc", "2g", 0, 0, 0.3949], ["Ag", "1d", 0.5, 0.5, 0.5], ["Zn", "2h", 0.5, 0.5, 0.0996], ["Zn", "2h", 0.5, 0.5, 0.2953]], "relaxed_in": "r²SCAN", "starting_structure": "a calculated one from the Alexandria database"}, "values": {"mean_charges_e": {"Sc": 1.47, "Ag": -1.54, "Zn": -1.45}, "charges_of_unlike_sites_e": {"Sc1": 1.45, "Sc2": 1.45, "Sc3": 1.5}, "mean_basin_volumes_Å3": {"Sc": 12.3, "Ag": 27.4, "Zn": 24.7}}, "ground_state": {"method": "r²SCAN", "program": "our DFT code", "energy_above_hull_meV_per_atom": 0, "magnetic_order": "none"}, "run_times": {"this_property": ["Our DFT code, r²SCAN single point with Bader charges (10 atoms, 484 k-points): 25 s on 4 vCPUs (AMD EPYC)."]}}